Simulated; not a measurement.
{"formula": "Rb2Pt3S4", "space_group": "Fmmm", "property": "point defect", "of": {"defect": "N on S's site"}, "method": {"name": "r²SCAN+rVV10 supercell at one k-point, searched from several starting structures in PBEsol, corrected for its size, and set against HSE06's band edges", "program": "VASP 6.6.1, with our DFT code for the band edges and the permittivity, and pydefect 0.10.1 for the correction", "known_error": "Twenty-four acceptors' levels were 0.26 eV from measured ones on average, and mostly too deep; formation energies were 0.5 eV off for Schottky and Frenkel pairs, nearly all in halides, and a like calculation of neutral oxygen vacancies was 0.8 eV off."}, "notes": ["Charges from +1 to −1 were calculated, in a supercell of 54 atoms whose images lie 10.9 Å apart. There, at one mean-value k-point, away from Γ, VASP relaxed ten defect structures with PBEsol, and then, with r²SCAN+rVV10, the best at each charge that the defect held. A relaxation stops, often at its first step in the second functional, once it is predicted to gain under 4 meV more in the first or 8 meV in the second, and that gain is counted. One that runs out of steps may have up to 50 meV left. The size correction (after Kumagai and Oba) uses a static permittivity of 6.9 to 10.1 by axis.", "N₂ is taken as no richer than at 1000 K and 1 bar, and all else is at 0 K.", "The remaining notes are on the crystal's structure and ground state.", "The gap in r²SCAN+rVV10 is typically 20 to 30% too narrow, by our tests."], "caution": "Some of these results are doubtful; see the notes after them.", "structure": {"cell": {"a": 6.344, "b": 10.894, "c": 12.715}, "sites": [["Rb", "8i", 0, 0, 0.3479], ["Pt", "4a", 0, 0, 0], ["Pt", "8e", 0.25, 0.25, 0], ["S", "16m", 0, 0.1671, 0.1172]], "relaxed_in": "r²SCAN+rVV10", "starting_structure": "a measured one from the Crystallography Open Database"}, "values": {"host_band_gap_eV": 2.37, "stable_charges": [1, 0, -1], "transition_levels": [{"charges": "+1/0", "above_valence_band_eV": 0.29, "below_conduction_band_eV": 2.08}, {"charges": "0/-1", "above_valence_band_eV": 1.09, "below_conduction_band_eV": 1.28}], "formation_energy_with_fermi_level_at_valence_band_top_eV": {"+1": 2.82, "0": 3.11, "-1": 4.2}, "formation_energy_with_fermi_level_in_mid_gap_eV": 3.02, "growth_for_these_energies": {"favours_the_defect": "most", "chemical_potentials_from_elements_at_0_K_eV": {"N": -1.03, "S": -1.03}, "in_equilibrium_with": ["the phases into which the crystal would decompose, in its place", "N₂ gas at 1000 K and 1 bar", "elemental Pt", "solid PtS from the Materials Project"]}, "unpaired_electrons": {"+1": 0, "0": 1, "-1": 0}, "capture_of_a_carrier": {"charge_before": 0, "captures": "electron", "zero_phonon_line_eV": 1.28, "relaxation_energy_eV": 0.38, "mean_phonon_energy_meV": 61, "huang_rhys_factor": null, "classical_barrier_to_nonradiative_capture_eV": 0.54, "emission_peak_if_radiative_eV": 0.9, "emission_width_at_300_K_eV": 0.39}}, "ground_state": {"method": "r²SCAN+rVV10", "program": "our DFT code", "energy_above_hull_meV_per_atom": 16, "magnetic_order": "none"}, "notes_on_the_results": {"notes": ["Aligned by the mean electrostatic potential, HSE06's valence-band top lies 0.49 eV below r²SCAN+rVV10's, and its conduction-band bottom 0.35 eV above r²SCAN+rVV10's, whose gap is 1.53 eV with the supercell's settings. These values leave out spin–orbit coupling, which narrows the ground state's gap by 0.02 eV. Unless it is said below, a deep level stays put while those edges move, so its depth changes by that edge's shift.", "At a charge of −1, it has 3 Pt at 2.08 Å, where S had 3 Pt at 2.36 Å, and lies 0.4 Å off the site. At a charge of 0, with one unpaired electron and 45% of the atoms' spin on one N, it has 3 Pt at 2.02 Å, where S had 3 Pt at 2.36 Å, and lies 0.5 Å off the site. At a charge of +1, it has 3 Pt at 1.99 Å, where S had 3 Pt at 2.36 Å, and lies 0.6 Å off the site.", "These energies put the crystal 16 meV per atom above its competing phases of other formulas, which is within the functional's error, so it is taken as level with them, which narrows the chemical potentials' range or fixes them.", "At a charge of 0 the defect can capture an electron from the conduction-band bottom, which frees 1.28 eV. The atoms then move, by 5.2 amu^½ Å in mass-weighted distance, and give 0.38 eV to phonons, so the emission peaks at 0.90 eV. Of that relaxation, 0.10 eV is the correction for the cell's size, mostly for the ions' polarisation beyond it. The motion and its forces are only those within the cell. By the forces that set off that motion, the phonons' mean energy is 61 meV, and so the Huang–Rhys factor is 6.2. That makes the band 0.36 eV wide at half its height in the cold, and 0.39 eV at 300 K. The two states' parabolas cross 0.54 eV up, which is the classical barrier to capture without light. Any error in HSE06's gap passes into these energies. Stiff modes rule the phonons' mean energy, and far softer ones the atoms' motion, so that Huang–Rhys factor can't be trusted. In our tests in GaN, this method's emission peaks were 0.15 to 0.9 eV too low.", "The level (+1/0) lies inside r²SCAN's own valence band, and would leave the gap if it moved with that edge to HSE06's. Only the nearest neighbours are listed, so longer bonds may be left out.", "Another form of this crystal is 1 meV per atom lower, so this one may be unstable to a distortion that this supercell can't hold."]}, "run_times": {"this_property": ["Our DFT code, r²SCAN single point, 2 runs (9 atoms): 6 s (45 k-points) and 10 s (180 k-points) on 4 vCPUs (AMD EPYC).", "Our DFT code, r²SCAN single point with band energies, 3 runs (9 atoms, 45 k-points): from 6 s (bands at 15 k-points) to 13 s (bands at 60 k-points) on 4 vCPUs (AMD EPYC), summing to 27 s.", "Our DFT code, HSE06 single point with band energies (9 atoms, 45 k-points, bands at 6 k-points): 73 s on 16 vCPUs (Intel Xeon).", "Our DFT code, r²SCAN single point with band energies (9 atoms, 5×5×5 k-mesh, bands at 4 k-points): 12 s on 4 vCPUs (Intel Xeon).", "Our DFT code, r²SCAN DFPT Γ-point phonons, permittivity and Born charges with their ground state (9 atoms, 105 k-points, further k-points of its own for the field's response): 27 s on 16 vCPUs (AMD EPYC).", "pydefect, finite-size charge corrections, 22 runs: 2 to 4 s each on 4 vCPUs (AMD EPYC), summing to 64 s.", "Its runs, timed or not, include those on the perfect crystal, and any on an element, but not those behind its hull of competing phases."]}}